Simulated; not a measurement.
{"formula": "C13H11N7O3", "space_group": "P2/c", "property": "refractive index and optical absorption", "method": {"name": "r²SCAN+rVV10 by independent particles, moved to HSE06's gap, without excitons, local fields, phonons or spin–orbit coupling", "program": "dft", "known_error": "In our tests on three crystals of molecules or rare-gas atoms the refractive index was 6 to 9% too high, partly because their relaxed cells are denser than the measured ones."}, "notes": ["Local fields, which are strong in a molecule or a molecular ion, would lower the index most along its bonds, and can halve the birefringence, though they hardly changed a carbonate's.", "The onsets rest on HSE06's gap, which is too narrow in such crystals, and leave out excitons, which lower a real edge and so take back much of that error, or reverse it. In our two tests, that gap lay 0.3 and 0.4 eV above the measured edge of absorption.", "Coordinates of k are in the reciprocal axes of the conventional cell."], "caution": "The crystal's structure or ground state is in some doubt; see the notes after the results.", "structure": {"cell": {"a": 4.511, "b": 6.756, "c": 22.581, "beta": 104.15}, "sites": [["C", "2e", 0, 0.2607, 0.25], ["C", "4g", 0.1426, 0.4276, 0.7108], ["C", "4g", 0.2004, 0.123, 0.4528], ["C", "4g", 0.2668, 0.0199, 0.9134], ["C", "4g", 0.2999, 0.3167, 0.449], ["C", "4g", 0.4349, 0.0374, 0.3725], ["C", "4g", 0.4662, 0.3599, 0.4065], ["H", "2e", 0, 0.8182, 0.25], ["H", "4g", 0.1857, 0.1703, 0.9143], ["H", "4g", 0.2442, 0.4299, 0.4785], ["H", "4g", 0.2522, 0.2966, 0.1839], ["H", "4g", 0.4515, 0.5084, 0.0988], ["H", "4g", 0.4965, 0.0687, 0.8416], ["O", "2e", 0, 0.08, 0.25], ["O", "4g", 0.2644, 0.3384, 0.6761], ["N", "2e", 0, 0.6667, 0.25], ["N", "4g", 0.0354, 0.0888, 0.4976], ["N", "4g", 0.1394, 0.3692, 0.2132], ["N", "4g", 0.4667, 0.2232, 0.131]], "relaxed_in": "r²SCAN+rVV10", "starting_structure": "a measured one from the Crystallography Open Database"}, "values": {"refractive_index_at_long_wavelengths": 1.79, "electronic_permittivity": 3.2, "refractive_index_at_589_nm": 1.85, "refractive_index_at_589_nm_by_polarisation": {"at 47° from a": 1.49, "along b": 1.92, "at 33° from c": 2.09}, "birefringence_at_long_wavelengths": 0.522, "birefringence_at_589_nm": 0.604, "abbe_number": 15, "onset_of_direct_absorption_at_1_per_μm_eV": 3.23, "onset_above_band_gap_eV": 0.03, "onset_of_direct_absorption_at_10_per_μm_eV": 3.91, "direct_absorption_at_589_nm_per_μm": 0, "efficiency_of_an_ideal_solar_cell_0.5_μm_thick_by_direct_absorption_percent": 1.8}, "ground_state": {"method": "r²SCAN+rVV10", "program": "dft", "energy_above_hull_meV_per_atom": 212, "magnetic_order": "none"}, "notes_on_the_results": {"notes": ["Every transition is moved up by 1.24 eV, which makes the least direct gap 3.22 eV, as in HSE06. The band gap in HSE06 is 3.20 eV, and without phonons nothing is absorbed between the two.", "The transition across r²SCAN+rVV10's least direct gap, at the zone-boundary point k = (0.5, 0.5, −1), is forbidden or nearly so: its Kane energy 2|p|²/m is under 0.01 eV. The first transition at that point whose mean Kane energy is 1 eV or more lies 0.71 eV higher.", "Some polarisation reaches 1 per μm at 3.22 eV, and at 3.87 eV all of them do, a spread of 0.65 eV. The first polarisation lies at 9° from a and the last along b, 90° apart. In between, the strongest absorption falls back to 0.04 per μm, at 3.57 eV.", "Up to 10 eV, the mean ε₂, smoothed by 0.1 eV, has peaks of 0.27 at 3.3 eV, 3.4 at 4.0 eV and 5.1 at 7.6 eV.", "Sunlight (AM1.5G) offers 1.1 mA/cm² above the band gap of 3.20 eV, of which a film 500 nm thick on a mirror, with no reflection at its front, absorbs 0.7. With only the radiative loss of a perfect absorber with that gap, a film's efficiency would be 1.8%.", "The remaining notes are on the crystal's structure and ground state.", "Its volume ends 8% smaller than in the measured structure from which it began. The calculation leaves out thermal and zero-point expansion.", "In our tests on crystals of molecules, so narrow a gap in r²SCAN+rVV10 was typically 25 to 40% narrower than HSE06's, which may itself be too narrow."]}, "run_times": {"this_property": ["HSE06 single point with band energies (68 atoms, 18 k-points, bands at 7 k-points): 40 s on 32 vCPUs (Intel Xeon).", "r²SCAN+rVV10 single point with independent-particle optics (68 atoms, 24 k-points, 12-point k-mesh for the optics, 279 bands, k·p interpolation between the k-points): 30 s on 16 vCPUs (Intel Xeon).", "r²SCAN+rVV10 single point with independent-particle optics (68 atoms, 24 k-points, 1 k-point for the optics, 88 empty bands): 22 s on 16 vCPUs (AMD EPYC).", "Together these used 35 vCPU-minutes."]}}